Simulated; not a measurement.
{"formula": "LiCoO2", "space_group": "R-3m", "property": "formation and cohesive energy", "units": {"formation energy": "eV per atom", "cohesive energy": "eV per atom"}, "notes": ["The measured volume is a single paper's, mostly at room temperature, and other papers' can differ from it by 1 or 2%.", "These energies are for 0 K, without zero-point motion, and without spin–orbit coupling unless their method names it.", "The starting structure is a measured one from the Crystallography Open Database, with 4 atoms in the primitive cell.", "The ground states with a U are in r²SCAN+U (U = 2.3 eV on Co) and PBE+U (U = 3.32 eV on Co).", "A method without structure_from relaxed the crystal itself. Its time sums all of its runs on this crystal, with any search of magnetic orders. A method with structure_from starts from that ground state, whose runs its time leaves out, and so does one with relaxed_again_from, which then relaxes the crystal by its own method. Runs on elements and free atoms, which many crystals share, are mostly left out too. Machines differ, so like runs' times can differ severalfold. K-points are counted before symmetry."], "calculated": {"the local density approximation": [{"method": "LDA", "program": "our DFT code", "notes": ["Its PAW files were made for PBE, and in tests two programs' LDA formation energies typically differed by 0.01 eV per atom, and by 0.02 in oxides."], "values": {"formation energy": -1.791}, "vCPU_hours": 0.068, "longest_run": "Our DFT code, LDA relaxation (4 atoms, 256 k-points, 7 steps): 18 s on 4 vCPUs (Intel Xeon)"}], "GGAs": [{"method": "BLYP", "program": "our DFT code", "values": {"formation energy": -1.624}, "vCPU_hours": 0.15, "longest_run": "Our DFT code, BLYP single point (8 atoms, 250 k-points, spin-polarised, light settings): 35 s on 4 vCPUs (Intel Xeon)"}, {"method": "PBE", "program": "our DFT code", "values": {"formation energy": -1.484}, "vCPU_hours": 0.17, "longest_run": "Our DFT code, PBE single point (8 atoms, 256 k-points, spin-polarised, light settings): 64 s on 4 vCPUs (AMD EPYC)"}, {"method": "PBE", "program": "VASP 6.6.1", "values": {"formation energy": -1.485}}, {"method": "PBEsol", "program": "our DFT code", "values": {"formation energy": -1.551}, "vCPU_hours": 0.1, "longest_run": "Our DFT code, PBEsol single point (8 atoms, 256 k-points, spin-polarised, light settings): 34 s on 4 vCPUs (Intel Xeon)"}, {"method": "PBEsol", "program": "VASP 6.6.1", "values": {"formation energy": -1.555}}, {"method": "revPBE", "program": "our DFT code", "values": {"formation energy": -1.344}, "vCPU_hours": 0.16, "longest_run": "Our DFT code, revPBE single point (8 atoms, 256 k-points, spin-polarised, light settings): 43 s on 4 vCPUs (Intel Xeon)"}, {"method": "RPBE", "program": "our DFT code", "values": {"formation energy": -1.332}, "vCPU_hours": 0.18, "longest_run": "Our DFT code, RPBE single point (8 atoms, 250 k-points, spin-polarised, light settings): 50 s on 4 vCPUs (Intel Xeon)"}], "GGAs with dispersion forces": [{"method": "BEEF-vdW", "program": "VASP 6.6.1", "values": {"formation energy": -1.498}}, {"method": "optB86b-vdW", "program": "VASP 6.6.1", "values": {"formation energy": -1.662}}, {"method": "optB88-vdW", "program": "VASP 6.6.1", "values": {"formation energy": -1.753}}, {"method": "PBE+D3", "program": "our DFT code", "values": {"formation energy": -1.562}, "vCPU_hours": 0.19, "longest_run": "Our DFT code, PBE+D3 single point (8 atoms, 256 k-points, spin-polarised, light settings): 51 s on 4 vCPUs (AMD EPYC)"}, {"method": "rev-vdW-DF2", "program": "VASP 6.6.1", "values": {"formation energy": -1.65}}, {"method": "revPBE+D3", "program": "our DFT code", "values": {"formation energy": -1.5}, "vCPU_hours": 0.18, "longest_run": "Our DFT code, revPBE+D3 single point (8 atoms, 256 k-points, spin-polarised, light settings): 78 s on 4 vCPUs (Intel Xeon)"}, {"method": "rVV10", "program": "VASP 6.6.1", "values": {"formation energy": -1.682}}, {"method": "vdW-DF-cx", "program": "VASP 6.6.1", "values": {"formation energy": -1.604}}, {"method": "vdW-DF2", "program": "VASP 6.6.1", "values": {"formation energy": -1.813}}, {"method": "vdW-DF3-opt2", "program": "VASP 6.6.1", "values": {"formation energy": -1.683}}], "meta-GGAs": [{"method": "LAK", "program": "VASP 6.6.1", "values": {"formation energy": -1.822}}, {"method": "MS2", "program": "VASP 6.6.1", "values": {"formation energy": -1.829}, "notes_on_the_results": {"notes": ["Its formation energy is from bcc Li (space group Im-3m), ferromagnetic fcc Co (space group Fm-3m, not its usual form) and O₂ molecules."]}}, {"method": "r²SCAN", "program": "our DFT code", "values": {"formation energy": -1.751, "cohesive energy": 4.75}, "vCPU_hours": 0.052, "longest_run": "Our DFT code, r²SCAN single point (8 atoms, 256 k-points, spin-polarised, light settings): 9 s on 4 vCPUs (Intel Xeon)", "notes_on_the_results": {"notes": ["Its formation energy is from bcc Li (space group Im-3m), ferromagnetic fcc Co (space group Fm-3m, lower in r²SCAN than its usual form) and O₂ molecules."]}}, {"method": "r²SCAN", "program": "VASP 6.6.1", "values": {"formation energy": -1.753, "cohesive energy": 4.73}, "notes_on_the_results": {"notes": ["Its formation energy is from bcc Li (space group Im-3m), ferromagnetic fcc Co (space group Fm-3m, lower in r²SCAN than its usual form) and O₂ molecules."]}}, {"method": "r²SCAN+D3", "program": "our DFT code", "values": {"formation energy": -1.793}, "vCPU_hours": 0.13, "longest_run": "Our DFT code, r²SCAN+D3 single point (8 atoms, 256 k-points, spin-polarised, light settings): 27 s on 4 vCPUs (Intel Xeon)"}, {"method": "r²SCAN+D4", "program": "our DFT code", "values": {"formation energy": -1.785}, "vCPU_hours": 0.057, "longest_run": "Our DFT code, r²SCAN+D4 relaxation (4 atoms, 256 k-points, 5 steps): 14 s on 4 vCPUs (Intel Xeon)"}, {"method": "r²SCAN+rVV10", "program": "our DFT code", "values": {"formation energy": -1.795, "cohesive energy": 4.87}, "vCPU_hours": 0.07, "longest_run": "Our DFT code, r²SCAN+rVV10 single point (8 atoms, 256 k-points, spin-polarised, light settings): 10 s on 4 vCPUs (Intel Xeon)", "notes_on_the_results": {"notes": ["Its formation energy is from bcc Li (space group Im-3m), ferromagnetic fcc Co (space group Fm-3m, lower in r²SCAN+rVV10 than its usual form) and O₂ molecules."]}}], "functionals with a Hubbard U": [{"method": "PBE+U", "program": "our DFT code", "is_fitted_to_such_measurements": true, "notes": ["The reference energies of O₂, F₂, Cl₂ and each metal with a U, and most values of U, were fitted to measured formation enthalpies, which may have included this crystal's."], "values": {"formation energy": -1.694}, "vCPU_hours": 0.14, "longest_run": "Our DFT code, PBE+U search for the lowest filling of the orbitals (4 atoms, 64 k-points, spin-polarised, light settings): 38 s on 4 vCPUs (Intel Xeon)"}, {"method": "r²SCAN+U", "program": "our DFT code", "is_fitted_to_such_measurements": true, "notes": ["The reference energies of O₂, F₂, Cl₂ and each metal with a U, and most values of U, were fitted to measured formation enthalpies, which may have included this crystal's."], "values": {"formation energy": -1.699}, "vCPU_hours": 0.33, "longest_run": "Our DFT code, r²SCAN+U search for the lowest filling of the orbitals (4 atoms, 64 k-points, spin-polarised, light settings): 56 s on 4 vCPUs (Intel Xeon)"}], "hybrid functionals": [{"method": "B3LYP", "program": "our DFT code", "values": {"formation energy": -1.844}, "vCPU_hours": 0.68, "longest_run": "Our DFT code, B3LYP single point with band energies (4 atoms, 256 k-points, bands at 5 k-points): 59 s on 16 vCPUs (Intel Xeon)"}, {"method": "HSE06", "program": "our DFT code", "values": {"formation energy": -1.707}, "vCPU_hours": 0.86, "longest_run": "Our DFT code, HSE06 single point (4 atoms, 196 k-points, spin-polarised): 60 s on 16 vCPUs (Intel Xeon)"}, {"method": "HSE06+D3", "program": "our DFT code", "values": {"formation energy": -1.789}, "vCPU_hours": 0.85, "longest_run": "Our DFT code, HSE06 single point with band energies (4 atoms, 256 k-points, bands at 4 k-points): 59 s on 16 vCPUs (Intel Xeon)"}, {"method": "HSEsol", "program": "our DFT code", "values": {"formation energy": -1.784}, "vCPU_hours": 0.41, "longest_run": "Our DFT code, HSEsol single point (4 atoms, 196 k-points): 19 s on 16 vCPUs (Intel Xeon)"}, {"method": "PBE0", "program": "our DFT code", "values": {"formation energy": -1.721}, "vCPU_hours": 1.0, "longest_run": "Our DFT code, PBE0 relaxation (4 atoms, 196 k-points, 6 steps): 68 s on 16 vCPUs (Intel Xeon)"}, {"method": "r²SCAN0", "program": "our DFT code", "values": {"formation energy": -1.882}, "vCPU_hours": 1.4, "longest_run": "Our DFT code, r²SCAN0 relaxation (4 atoms, 196 k-points, spin-polarised, 6 steps): 2.4 min on 16 vCPUs (Intel Xeon)", "notes_on_the_results": {"notes": ["Its formation energy is from bcc Li (space group Im-3m), hcp Co (space group P6_3/mmc, antiferromagnetic in the lowest state that our search found in r²SCAN0, unlike the real metal) and O₂ molecules."]}}, {"method": "r²SCANh", "program": "our DFT code", "values": {"formation energy": -1.807}, "vCPU_hours": 1.2, "longest_run": "Our DFT code, r²SCANh single point (4 atoms, 196 k-points, spin-polarised): 52 s on 16 vCPUs (Intel Xeon)"}]}, "without_a_value": [{"methods": ["AM05 in VASP"], "why": "It ran, and gave no value of this that we count. Its report says: Elemental O couldn't be calculated in AM05, so there is no formation energy."}, {"methods": ["r²SCAN in ABINIT"], "why": "It gave no result. The electrons did not reach self-consistency."}, {"methods": ["SCAN in VASP"], "why": "Our set-up doesn't run it."}, {"methods": ["revTPSS in VASP"], "why": "Our set-up doesn't run it."}, {"methods": ["r²SCAN-L in VASP"], "why": "Our set-up doesn't run it."}, {"methods": ["OFR2 in VASP"], "why": "Our set-up doesn't run it."}]}